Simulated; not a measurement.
{"formula": "Y8PtTe4S3", "space_group": "R-3m", "property": "Bader charges", "method": {"name": "r²SCAN+rVV10, with Bader's analysis of the density", "program": "our DFT code", "known_error": "In our tests on over 100 crystals, our DFT code's and VASP's mean charges of an element differed by 0.01 e in the median, and by about 0.3 e at most, in perchlorates, where our DFT code's match a calculation with all the electrons."}, "notes": ["A Bader charge is not an oxidation state: in a salt it's usually smaller, and in an alloy it also counts how the atoms share the space.", "Our own script averages the atoms' charges, and gives any maximum of the density on a bond between two like atoms of a non-metal or metalloid to those atoms.", "Electrons between the atoms, as in an electride, count as an atom's unless the density has a maximum there.", "The values leave out spin–orbit coupling."], "structure": {"cell": {"a": 8.234, "c": 20.821}, "sites": [["Y", "6c", 0, 0, 0.2642], ["Y", "18h", 0.1649, 0.8351, 0.0705], ["Pt", "3a", 0, 0, 0], ["Te", "3b", 0, 0, 0.5], ["Te", "9d", 0.5, 0, 0.5], ["S", "9e", 0.5, 0, 0]], "relaxed_in": "r²SCAN+rVV10", "starting_structure": "a calculated one from the Alexandria database"}, "values": {"mean_charges_e": {"Y": 1.71, "Pt": -2.67, "Te": -1.44, "S": -1.74}, "mean_basin_volumes_Å3": {"Y": 16.2, "Pt": 36.2, "Te": 39.2, "S": 28.5}}, "ground_state": {"method": "r²SCAN+rVV10", "program": "our DFT code", "energy_above_hull_meV_per_atom": 34, "magnetic_order": "none"}, "run_times": {"this_property": ["Our DFT code, r²SCAN+rVV10 single point with Bader charges (16 atoms, 8×8×8 k-mesh): 25 s on 16 vCPUs (AMD EPYC)."]}}